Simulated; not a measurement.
{"formula": "Y4GeBiTe2", "space_group": "P2/m", "property": "plasma frequency and Fermi velocity", "method": {"name": "r²SCAN+rVV10", "program": "The DFT code and BoltzTraP2 26.3.1", "known_error": "In our tests on 28 metals, its plasma frequencies missed the measured ones by 13% in the median and were mostly too high, most of all in the magnets Fe and FeSn, at 1.7 and 2.6 times the measured."}, "notes": ["BoltzTraP2 interpolated the bands from 660 irreducible k-points. The sums over the Fermi surface are at 300 K, without spin–orbit coupling. The plasma frequency is Drude's, unscreened. All electrons are taken to have one mean free path λ, which isn't calculated. Correlations that make electrons heavier are left out."], "structure": {"cell": {"a": 7.521, "b": 4.311, "c": 7.533, "beta": 109.34}, "sites": [["Y", "2m", 0.2326, 0, 0.7621], ["Y", "2n", 0.2256, 0.5, 0.2277], ["Ge", "1a", 0, 0, 0], ["Bi", "1f", 0, 0.5, 0.5], ["Te", "1e", 0.5, 0.5, 0], ["Te", "1g", 0.5, 0, 0.5]], "relaxed_in": "r²SCAN+rVV10", "starting_structure": "a calculated one from the Alexandria database"}, "values": {"plasma_frequency_eV": 3.45, "rms_fermi_velocity_1e5_m_per_s": 7.11, "resistivity_times_mean_free_path_1e-16_ohm_m2": 29.6, "lowest_plasma_frequency_eV": 3.34, "highest_plasma_frequency_eV": 3.58, "resistivity_times_mean_free_path_along_best_axis_1e-16_ohm_m2": 28.5, "resistivity_times_mean_free_path_along_worst_axis_1e-16_ohm_m2": 30.7}, "ground_state": {"method": "r²SCAN+rVV10", "program": "dft", "energy_above_hull_meV_per_atom": 17, "magnetic_order": "none"}, "notes_on_the_results": {"notes": ["The plasma frequency is 3.58 eV along b, 3.43 at 14° from the normal to the bc plane and 3.34 at 14° from c, with a root mean square of 3.45. On their own k-mesh, these sums have 0.26 states per eV and atom at the Fermi level.", "The resistivity times λ is 28.5 × 10⁻¹⁶ Ω m² along b, 29.7 at 13° from the normal to the bc plane and 30.7 at 13° from c, with a harmonic mean of 29.6."]}, "run_times": {"this_property": ["r²SCAN+rVV10 single point with band energies, 5 runs (8 atoms, 224 k-points): from 11 s (bands at 100 k-points) to 21 s (bands at 660 k-points) on 16 vCPUs (AMD EPYC), summing to 82 s.", "BoltzTraP2, band interpolation and Boltzmann transport, 3 runs (8 atoms, 2 bands): from 3 s (100 irreducible k-points) to 3 s (660 irreducible k-points) on 4 vCPUs (AMD EPYC), summing to 9 s.", "Together these used 22 vCPU-minutes."]}}